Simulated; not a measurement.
{"formula": "Ge3N4", "space_group": "Fd-3m", "property": "the elastic constants, and the bulk, shear and Young's moduli", "method": {"name": "small strains, starting from the crystal as relaxed in SCAN", "program": "VASP 6.6.1", "run_in": "SCAN", "as_run": ["VASP strained the relaxed crystal, in SCAN."], "in_general": "The cell is strained slightly along each independent direction, its atoms are relaxed, and the elastic constants are read from the stresses, in the ground state's own method and magnetic order. The moduli are Hill's means for a dense polycrystal at 0 K. They say how a perfect crystal gives at first, and nothing of when it yields or breaks. Our DFT code, VASP or ABINIT gives the forces and stresses, and our own scripts fit the constants to them. Outside our DFT code they also relax the atoms, and they correct VASP's stress for its cutoff."}, "notes": ["VASP strained the relaxed crystal, in SCAN."], "values": {"bulk_modulus_in_GPa": 241, "shear_modulus_in_GPa": 182, "Young's_modulus_in_GPa": 435}, "structure": {"origin_choice": 2, "cell": {"a": 8.228}, "sites": [["Ge", "8a", 0.125, 0.125, 0.125], ["Ge", "16d", 0.5, 0.5, 0.5], ["N", "32e", 0.2582, 0.2582, 0.2582]], "relaxed_in": "SCAN", "starting_structure": "a calculated one from the Materials Project"}, "notes_on_the_results": {"notes": ["Elastic constants in GPa (atoms relaxed under strains of about 1%): C₁₁ = 399, C₁₂ = 162, C₄₄ = 242.", "A polycrystal, by Hill's mean: bulk modulus 241 GPa, shear modulus 182 GPa, Young's modulus 435 GPa, Poisson's ratio 0.20."]}, "run_times": {"this_calculation": ["The learned potential PET-OMat, finite-difference Hessian to precondition DFT's relaxation, 2 runs (14 atoms): 11 to 12 s each on 4 vCPUs (AMD EPYC).", "VASP, SCAN relaxation in a fixed cell for the elastic constants, 2 runs (14 atoms, 5×5×5 k-mesh, 3 steps): 6.7 to 7.2 min each on 16 vCPUs (AMD EPYC).", "Together these used 3.7 vCPU-hours."]}}